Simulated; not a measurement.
{"step": "CuI* + Zn* → ZnI* + Cu*", "face": "Cu(111)", "about": "Part of a network of reactions for the thermal atomic layer deposition of Cu on itself. The slab was cut from the crystal at rev-vdW-DF2's lattice (a = 3.608 Å), and is 6.2 Å thick, with its lowest 50% of atoms held. In rev-vdW-DF2's tests of this slab with Cl, CO and an adatom, a finer k-mesh than the energies' moved an energy of adsorption by up to 0.02 eV (1.4%), a wider cell (where the site was the same) by 0.03 eV (2.2%), and more held layers by 0.04 eV (3.0%), where the percentages are of those energies' mean size.", "method": "Plane-wave PAW DFT in our DFT code. rev-vdW-DF2 made the structures and vibrations, from starts that learned potentials proposed, and r²SCAN+rVV10, optB88-vdW and RPBE are single points on those structures. optB88-vdW is close kin to rev-vdW-DF2, so their agreement shows little, and RPBE has no dispersion, so it binds large fragments too weakly. A star marks what is adsorbed. Each fragment is alone in its cell on a clean face, where a film that grows is crowded and rough. Energies are electronic, with no zero-point energy unless they say so. The slab is Cu64, with its lowest 32 atoms held, in a cell of 0.90 nm² by 22.5 Å, with a dipole correction. Its k-mesh is 2×2 shifted for structures and 4×4 shifted for energies, which are extrapolated from a Gaussian smearing of 0.2 eV. Each energy had a search for lower electronic states. rev-vdW-DF2's also tested for a magnet, and the other methods have spin only where it found one. Wavenumbers are with the slab held still, so by the reduced mass the stretch of a bond to one of its atoms is too low, by up to about half where that atom is much the lighter. Reactants and products are each at their lowest found, and apart, from runs that aren't among those timed here. For a metal complex that any cycle doses, a whole silane, H2, O2, O3 and N2O, that is only among the forms in which it lands from the gas. Atoms count as bonded within 1.22 times the sum of their covalent radii plus 0.1 Å, and hollows of different stacking aren't told apart.", "search": "The learned potential PET-MAD began 18 scans and 40 guesses with the bonds half made, and refined the lowest, which it also tried at 24 other places. Another learned potential climbed from 32 copies of the lowest tops. DFT tried 3 of the lowest paths, and a lower one may exist. Moves between sites and conformers are taken to be faster than the step. One calculator jumped between all these structures, which is the likely cause of any warning on its trajectory's energy.", "known_errors": ["Against 15 barriers of small molecules on Ru, Rh, Ir and NiAl, derived from measurements (three are those of functionals that match molecular beams, one of them RPBE), the mean absolute error was 0.41 eV (46% of the mean size) in rev-vdW-DF2, 0.50 (55%) in r²SCAN+rVV10, 0.35 (39%) in optB88-vdW and 0.16 (18%) in RPBE. On average rev-vdW-DF2 put the 7 from the gas 0.56 eV (77%) too low, the 5 splittings on the surface 0.29 eV (31%) too low and the 3 recombinations 0.28 eV (22%) too high. In rev-vdW-DF2, 29 differences between them of over 0.2 eV (0.87 on average) were 58% off, and 86% had the right sign. So rev-vdW-DF2 missed our pass mark (0.2 eV and 25%, with differences under 50% off and 85% right in sign). RPBE met it. Trends between faces are barely tested. No measured case had a halogen, a precursor or a large ligand, or was on Mo or a silicide.", "In all 26 whole reactions that were checked against tabulated enthalpies (of metal halides, carbonyls and RuO₄), all four methods put the way from the gaseous precursor to the film too far uphill, by a mean 1.6 to 1.9 eV a molecule (47% to 57% of the mean size). Their spread doesn't show this error, and how it's shared among the steps is unknown.", "A random 162 steps were searched again on PET-MAD alone, about three times as hard and from another seed. In rev-vdW-DF2 its top was over 0.1 eV lower (about 14% of a typical barrier) in 24, and that much higher in 11. Only 10 of the lower ones were converged saddles that lead to the products, and those were at most 0.5 eV lower.", "As a test of the program alone, VASP made r²SCAN+rVV10 single points on the same structures for 1099 steps of smaller fragments without spin. Its barriers differed from our DFT code's by a mean 0.004 eV (0.6% of their mean size), and by at most 0.03."], "outcome": "On the lowest proposed path DFT found no saddle, and its products relaxed straight back to the reactants. The path may rise further, so the barrier is a lower bound for it. The top is no stationary point: DFT relaxed it with its reacting coordinates held where PET-MAD's path was highest, and with springs on any other bond within the adsorbate that was about to part.", "top_above_the_reactants_eV": {"rev-vdW-DF2": 0.13, "r²SCAN+rVV10": 0.18, "optB88-vdW": 0.12, "RPBE": 0.17, "range": "0.06 eV, 40% of their mean size (0.06 eV without RPBE)"}, "rates": {"about": "By transition-state theory, at kT/h over the highest in free energy of the top and the two sides, with no tunnelling, diffusion or count of equivalent paths. Where two fragments meet, a constant is per site, and is to be multiplied by both coverages. The adsorbate's atoms vibrate harmonically on a rigid slab, with imaginary modes and those under 50 cm⁻¹ raised to that, which understates the entropy of what is loosely bound.", "°C": [200, 300, 400], "forward": {"rev-vdW-DF2_zero_point_change_to_the_top_eV": -0.01, "rev-vdW-DF2_prefactor_over_the_top_at_300_°C_per_s": "2.1e+12", "log10_rate_constant_per_s": {"rev-vdW-DF2": [10.9, 11.2, 11.4], "r²SCAN+rVV10": [10.4, 10.7, 11.0], "optB88-vdW": [11.1, 11.3, 11.5], "RPBE": [10.6, 10.9, 11.1], "range": [0.7, 0.6, 0.5], "range_without_RPBE": [0.7, 0.6, 0.5]}}, "backward": {"rev-vdW-DF2_zero_point_change_to_the_top_eV": 0.0, "rev-vdW-DF2_prefactor_over_the_top_at_300_°C_per_s": "1.6e+12", "log10_rate_constant_per_s": {"rev-vdW-DF2": [12.2, 12.2, 12.2], "r²SCAN+rVV10": [12.3, 12.3, 12.3], "optB88-vdW": [12.2, 12.2, 12.2], "RPBE": [11.4, 11.6, 11.7], "range": [0.9, 0.7, 0.6], "range_without_RPBE": [0.1, 0.1, 0.1]}}}, "in_rev-vdW-DF2": {"apart": {"CuI*": "Cu to 3 Cu; I to 2 Cu", "Zn*": "Zn to 3 Cu", "Cu*": "Cu to 3 Cu", "ZnI*": "Zn to 3 Cu; I to 2 Cu"}, "along_the_path": {"before": {"eV_against_the_top_on_the_structures_mesh": -0.17, "parting_Cu1–I2_Å": 2.57, "forming_I2–Zn3_Å": 4.34, "bonded": "Cu to 3 Cu; I to 2 Cu; Zn to 3 Cu"}, "top": {"eV_against_the_top_on_the_structures_mesh": 0.0, "parting_Cu1–I2_Å": 3.35, "forming_I2–Zn3_Å": 3.48, "bonded": "Cu to 3 Cu; I to 2 Cu; Zn to 3 Cu"}}, "at_the_top": {"bonds_to_the_slab_Å": {"Cu1–Cu(s)": [2.36, 2.4, 2.42], "I2–Cu(s)": [2.69, 2.72], "Zn3–Cu(s)": [2.46, 2.48, 2.5]}, "bader_charge_e": -0.08, "bader_charges_e": {"Cu1": 0.04, "I2": -0.32, "Zn3": 0.2}, "work_function_eV": {"clean": 5.02, "with_it": 4.51}, "d_band_centre_of_the_bonded_atoms_when_clean_eV": -2.44, "largest_move_of_a_slab_atom_Å": 0.07, "wavenumbers_cm-1": "26i 39 59 64 70 88 94 139 177", "structure_Å": "Cu1 0.00 0.00 1.85; I2 -2.08 -2.56 2.40; Zn3 -5.08 -4.28 1.99; Cu(s) 1.35 0.85 0.03; Cu(s) 0.10 -1.39 -0.06; Cu(s) -1.23 0.88 -0.01; Cu(s) -2.49 -1.32 0.05; Cu(s) -1.19 -3.60 0.05; Cu(s) -5.04 -5.80 0.03; Cu(s) -6.33 -3.55 0.01; Cu(s) -3.76 -3.56 0.00"}}, "run_times": ["a search for a fragment's poses with the learned potential PET-MAD (66 atoms): 137 s on 16 vCPUs (AMD EPYC).", "a search for a step's saddles with the learned potential PET-MAD (67 atoms): 720 s on 16 vCPUs (Intel Xeon).", "rev-vdW-DF2 search for a saddle and its ends in our DFT code, with the learned potential PET-MAD choosing the steps, 2 runs (67 atoms): 795 to 1,085 s each on 16 vCPUs (AMD EPYC, Intel Xeon).", "rev-vdW-DF2 relaxation of a slab in our DFT code (64 atoms): 33 s on 16 vCPUs (AMD EPYC).", "rev-vdW-DF2 single point on a slab in our DFT code, with a search for lower electronic states, 3 runs (64 to 67 atoms): 61 to 345 s each on 16 vCPUs (AMD EPYC, Intel Xeon).", "r²SCAN+rVV10 single point on a slab in our DFT code, with a search for lower electronic states, 2 runs (64 to 67 atoms): 156 to 363 s each on 16 vCPUs (AMD EPYC, Intel Xeon).", "optB88-vdW single point on a slab in our DFT code, with a search for lower electronic states, 2 runs (64 to 67 atoms): 51 to 64 s each on 16 vCPUs (AMD EPYC).", "RPBE single point on a slab in our DFT code, with a search for lower electronic states, 2 runs (64 to 67 atoms): 42 to 45 s each on 16 vCPUs (AMD EPYC).", "searches for saddles and their ends with a learned potential, and not DFT (67 atoms): 14 s on one shared H100.", "rev-vdW-DF2 force constants of an adsorbate by finite differences in our DFT code (67 atoms): 220 s on 16 vCPUs (AMD EPYC)."]}